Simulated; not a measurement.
{"material": "amorphous Al₀.₈Sc₀.₂O₀.₉₁N₀.₃₉ on GaN", "family": "amorphous insulators on GaN and silicon carbide", "design": {"channel": "GaN", "host": "Al", "guest": "Sc", "share": 0.2, "nitrogen": 0.3}, "what": "one periodic stack of amorphous Al₀.₈Sc₀.₂O₀.₉₁N₀.₃₉ and GaN(0001), with two interfaces", "formula": "Al48Ga120Sc12H18N146O60", "method": "Quenched from the melt with the learned potential PET-MAD, and partly relaxed in r²SCAN with the channel's inner planes held. The barriers use this stack's line-up, HSE06 edges for the channel, and dielectric-dependent PBE0 edges for the vibrating glass. The channel is two mirrored halves, whose backs are capped with hydrogen and face each other across a gap.", "check_against_measurements": {"summary": "Barriers for holes were compared with 18 photoemission values from three groups, mostly of simple oxides on GaN. A change of insulator within one group's values was 0.63 eV off, against 1.03 eV for predicting no change, but among the metal oxides alone it was hardly better than predicting no change. Barriers for electrons failed the same check (1.6 eV off, no better than no change), and oxynitrides, the interface's own dipole and the other properties are unchecked.", "properties": {"barrier for holes": {"bar": "missed, with an error in a change of 0.63 eV, where 0.5 was allowed and predicting no change gives 1.03", "least_change_taken_as_resolved": "0.65 eV"}}, "failed": {"barrier for electrons": "an error in a change of 1.63 eV, against a bar of 0.50 and 1.60 for predicting no change"}}, "known_limit": "Against 12 measured cases on GaN and SiC, ten of this method's conduction edges were within about 0.8 eV, as often high as low. MgO's was about 3 eV too low, and that of an oxide of Al and Ti 1.5 eV too high. So a change in the barrier for electrons between insulators was no better than predicting none.", "caveats": ["By our own rule, a cell is partly crystallised if its cations' strongest Bragg peak is over half a perfect crystal's. Glassy ones have 0.15 to 0.4 of it, and some lie between.", "The hybrid's gaps of these glasses can miss those of real films by about 2 eV either way. Silica's is 9.9 eV against a measured 8.9 (Afanas'ev and Stesmans, 2000), and MgO's barriers on GaN are 2.3 eV for holes and 0.1 for electrons, against a measured 1.2 and 2.8 (Supardan and colleagues, 2019)."], "against_photoemission": "This very pair wasn't compared. In the check's Al₂O₃ on GaN, the insulator's conduction edge over the channel's valence edge is 0.13 eV above the median of 3 series of measurements (whose values span 0.8 eV), and the barrier for holes is within 0.1 eV of the median of 2 series of measurements (whose values span 0.8 eV). Nitrogen moves the valence edge, and this design may miss by another amount.", "quench_ps": 13.8, "partly_crystallised": false, "strongest_bragg_peak_of_the_cations": 0.179, "barriers_ev": {"electrons": 1.636, "holes": 0.444}, "r2scan_gap_at_one_k_point_ev": 1.509, "largest_force_left_ev_angstrom": 0.084, "structure_from_learned_potential": {"lattice_angstrom": [[9.567, 5.524, 0.0], [-9.567, 5.524, 0.0], [0.0, 0.0, 46.177]], "sites_fractional": [["Ga", 0.9959, 0.4951, 0.6103], ["Ga", 0.1588, 0.8285, 0.6071], ["Ga", 0.9954, 0.9988, 0.6062], ["Ga", 0.1625, 0.3292, 0.6105], ["Ga", 0.3313, 0.6603, 0.6059], ["Ga", 0.3319, 0.166, 0.6092], ["Ga", 0.496, 0.4951, 0.6059], ["Ga", 0.6637, 0.8328, 0.605], ["Ga", 0.4938, 0.9952, 0.6091], ["Ga", 0.6671, 0.3331, 0.6099], ["Ga", 0.8313, 0.6692, 0.6051], ["Ga", 0.8312, 0.1659, 0.609], ["N", 0.1626, 0.6618, 0.5953], ["N", 0.3271, 0.9972, 0.595], ["N", 0.166, 0.166, 0.5947], ["N", 0.3275, 0.4929, 0.5931], ["N", 0.4955, 0.8303, 0.5931], ["N", 0.4989, 0.3285, 0.5939], ["N", 0.6614, 0.6645, 0.5924], ["N", 0.8291, 0.9994, 0.593], ["N", 0.662, 0.1641, 0.5946], ["N", 0.8336, 0.5002, 0.5949], ["N", 0.9987, 0.8339, 0.5922], ["N", 0.9988, 0.3333, 0.5947], ["Ga", 0.1654, 0.6654, 0.5518], ["Ga", 0.333, 0.0003, 0.552], ["Ga", 0.1675, 0.1675, 0.552], ["Ga", 0.3321, 0.4983, 0.5512], ["Ga", 0.4995, 0.8335, 0.551], ["Ga", 0.5002, 0.3321, 0.5516], ["Ga", 0.6657, 0.6663, 0.5505], ["Ga", 0.833, 0.0006, 0.551], ["Ga", 0.6663, 0.1664, 0.5522], ["Ga", 0.8334, 0.4991, 0.5519], ["Ga", 0.0002, 0.8339, 0.5505], ["Ga", 0.0003, 0.3335, 0.5522], ["N", 0.0, 0.5, 0.5375], ["N", 0.1667, 0.8333, 0.5375], ["N", 0.0, 0.0, 0.5375], ["N", 0.1667, 0.3333, 0.5375], ["N", 0.3333, 0.6667, 0.5375], ["N", 0.3333, 0.1667, 0.5375], ["N", 0.5, 0.5, 0.5375], ["N", 0.6667, 0.8333, 0.5375], ["N", 0.5, 0.0, 0.5375], ["N", 0.6667, 0.3333, 0.5375], ["N", 0.8333, 0.6667, 0.5375], ["N", 0.8333, 0.1667, 0.5375], ["Ga", 0.0, 0.5, 0.4951], ["Ga", 0.1667, 0.8333, 0.4951], ["Ga", 0.0, 0.0, 0.4951], ["Ga", 0.1667, 0.3333, 0.4951], ["Ga", 0.3333, 0.6667, 0.4951], ["Ga", 0.3333, 0.1667, 0.4951], ["Ga", 0.5, 0.5, 0.4951], ["Ga", 0.6667, 0.8333, 0.4951], ["Ga", 0.5, 0.0, 0.4951], ["Ga", 0.6667, 0.3333, 0.4951], ["Ga", 0.8333, 0.6667, 0.4951], ["Ga", 0.8333, 0.1667, 0.4951], ["N", 0.1667, 0.6667, 0.4813], ["N", 0.3333, 1.0, 0.4813], ["N", 0.1667, 0.1667, 0.4813], ["N", 0.3333, 0.5, 0.4813], ["N", 0.5, 0.8333, 0.4813], ["N", 0.5, 0.3333, 0.4813], ["N", 0.6667, 0.6667, 0.4813], ["N", 0.8333, 1.0, 0.4813], ["N", 0.6667, 0.1667, 0.4813], ["N", 0.8333, 0.5, 0.4813], ["N", 0.0, 0.8333, 0.4813], ["N", 1.0, 0.3333, 0.4813], ["Ga", 0.1667, 0.6667, 0.4389], ["Ga", 0.3333, 1.0, 0.4389], ["Ga", 0.1667, 0.1667, 0.4389], ["Ga", 0.3333, 0.5, 0.4389], ["Ga", 0.5, 0.8333, 0.4389], ["Ga", 0.5, 0.3333, 0.4389], ["Ga", 0.6667, 0.6667, 0.4389], ["Ga", 0.8333, 1.0, 0.4389], ["Ga", 0.6667, 0.1667, 0.4389], ["Ga", 0.8333, 0.5, 0.4389], ["Ga", 0.0, 0.8333, 0.4389], ["Ga", 1.0, 0.3333, 0.4389], ["N", 0.0, 0.5, 0.425], ["N", 0.1667, 0.8333, 0.425], ["N", 0.0, 0.0, 0.425], ["N", 0.1667, 0.3333, 0.425], ["N", 0.3333, 0.6667, 0.425], ["N", 0.3333, 0.1667, 0.425], ["N", 0.5, 0.5, 0.425], ["N", 0.6667, 0.8333, 0.425], ["N", 0.5, 0.0, 0.425], ["N", 0.6667, 0.3333, 0.425], ["N", 0.8333, 0.6667, 0.425], ["N", 0.8333, 0.1667, 0.425], ["Ga", 0.0, 0.5, 0.3826], ["Ga", 0.1667, 0.8333, 0.3826], ["Ga", 0.0, 0.0, 0.3826], ["Ga", 0.1667, 0.3333, 0.3826], ["Ga", 0.3333, 0.6667, 0.3826], ["Ga", 0.3333, 0.1667, 0.3826], ["Ga", 0.5, 0.5, 0.3826], ["Ga", 0.6667, 0.8333, 0.3826], ["Ga", 0.5, 0.0, 0.3826], ["Ga", 0.6667, 0.3333, 0.3826], ["Ga", 0.8333, 0.6667, 0.3826], ["Ga", 0.8333, 0.1667, 0.3826], ["N", 0.1667, 0.6667, 0.3688], ["N", 0.3333, 1.0, 0.3688], ["N", 0.1667, 0.1667, 0.3688], ["N", 0.3333, 0.5, 0.3688], ["N", 0.5, 0.8333, 0.3688], ["N", 0.5, 0.3333, 0.3688], ["N", 0.6667, 0.6667, 0.3688], ["N", 0.8333, 1.0, 0.3688], ["N", 0.6667, 0.1667, 0.3688], ["N", 0.8333, 0.5, 0.3688], ["N", 0.0, 0.8333, 0.3688], ["N", 1.0, 0.3333, 0.3688], ["H", 0.3333, 1.0, 0.3467], ["H", 0.1667, 0.1667, 0.3467], ["H", 0.3333, 0.5, 0.3467], ["H", 0.5, 0.8333, 0.3467], ["H", 0.6667, 0.6667, 0.3467], ["H", 0.6667, 0.1667, 0.3467], ["H", 0.8333, 0.5, 0.3467], ["H", 0.0, 0.8333, 0.3467], ["H", 1.0, 0.3333, 0.3467], ["Ga", 0.0074, 0.5068, 0.0015], ["Ga", 0.1683, 0.8359, 0.9992], ["Ga", 0.0078, 0.0098, 0.9988], ["Ga", 0.1795, 0.3436, 0.9983], ["Ga", 0.3434, 0.6776, 0.9969], ["Ga", 0.3406, 0.1729, 0.002], ["Ga", 0.5147, 0.5106, 0.0032], ["Ga", 0.6726, 0.8462, 0.003], ["Ga", 0.5049, 0.0136, 0.0022], ["Ga", 0.6792, 0.3423, 0.0011], ["Ga", 0.8429, 0.6877, 0.999], ["Ga", 0.8464, 0.1693, 0.9979], ["N", 0.1755, 0.6733, 0.0132], ["N", 0.3337, 0.0036, 0.0138], ["N", 0.1766, 0.178, 0.0136], ["N", 0.3445, 0.5115, 0.0128], ["N", 0.5033, 0.8444, 0.0144], ["N", 0.5098, 0.3387, 0.015], ["N", 0.6749, 0.6791, 0.015], ["N", 0.8415, 0.0073, 0.0152], ["N", 0.6776, 0.175, 0.0134], ["N", 0.8418, 0.5147, 0.0135], ["N", 0.0089, 0.8432, 0.0145], ["N", 0.0119, 0.341, 0.0135], ["Ga", 0.1684, 0.6679, 0.0558], ["Ga", 0.3325, 0.9996, 0.0565], ["Ga", 0.167, 0.168, 0.056], ["Ga", 0.3337, 0.5016, 0.0557], ["Ga", 0.4994, 0.8337, 0.0564], ["Ga", 0.5013, 0.3336, 0.057], ["Ga", 0.6686, 0.6686, 0.057], ["Ga", 0.8352, 0.0017, 0.0566], ["Ga", 0.6692, 0.168, 0.0561], ["Ga", 0.8348, 0.5027, 0.0561], ["Ga", 0.001, 0.8346, 0.0561], ["Ga", 0.0016, 0.3336, 0.0558], ["N", 0.0, 0.5, 0.0701], ["N", 0.1667, 0.8333, 0.0701], ["N", 0.0, 0.0, 0.0701], ["N", 0.1667, 0.3333, 0.0701], ["N", 0.3333, 0.6667, 0.0701], ["N", 0.3333, 0.1667, 0.0701], ["N", 0.5, 0.5, 0.0701], ["N", 0.6667, 0.8333, 0.0701], ["N", 0.5, 0.0, 0.0701], ["N", 0.6667, 0.3333, 0.0701], ["N", 0.8333, 0.6667, 0.0701], ["N", 0.8333, 0.1667, 0.0701], ["Ga", 0.0, 0.5, 0.1125], ["Ga", 0.1667, 0.8333, 0.1125], ["Ga", 0.0, 0.0, 0.1125], ["Ga", 0.1667, 0.3333, 0.1125], ["Ga", 0.3333, 0.6667, 0.1125], ["Ga", 0.3333, 0.1667, 0.1125], ["Ga", 0.5, 0.5, 0.1125], ["Ga", 0.6667, 0.8333, 0.1125], ["Ga", 0.5, 0.0, 0.1125], ["Ga", 0.6667, 0.3333, 0.1125], ["Ga", 0.8333, 0.6667, 0.1125], ["Ga", 0.8333, 0.1667, 0.1125], ["N", 0.1667, 0.6667, 0.1264], ["N", 0.3333, 1.0, 0.1264], ["N", 0.1667, 0.1667, 0.1264], ["N", 0.3333, 0.5, 0.1264], ["N", 0.5, 0.8333, 0.1264], ["N", 0.5, 0.3333, 0.1264], ["N", 0.6667, 0.6667, 0.1264], ["N", 0.8333, 1.0, 0.1264], ["N", 0.6667, 0.1667, 0.1264], ["N", 0.8333, 0.5, 0.1264], ["N", 0.0, 0.8333, 0.1264], ["N", 1.0, 0.3333, 0.1264], ["Ga", 0.1667, 0.6667, 0.1687], ["Ga", 0.3333, 1.0, 0.1687], ["Ga", 0.1667, 0.1667, 0.1687], ["Ga", 0.3333, 0.5, 0.1687], ["Ga", 0.5, 0.8333, 0.1687], ["Ga", 0.5, 0.3333, 0.1687], ["Ga", 0.6667, 0.6667, 0.1687], ["Ga", 0.8333, 1.0, 0.1687], ["Ga", 0.6667, 0.1667, 0.1687], ["Ga", 0.8333, 0.5, 0.1687], ["Ga", 0.0, 0.8333, 0.1687], ["Ga", 1.0, 0.3333, 0.1687], ["N", 0.0, 0.5, 0.1826], ["N", 0.1667, 0.8333, 0.1826], ["N", 0.0, 0.0, 0.1826], ["N", 0.1667, 0.3333, 0.1826], ["N", 0.3333, 0.6667, 0.1826], ["N", 0.3333, 0.1667, 0.1826], ["N", 0.5, 0.5, 0.1826], ["N", 0.6667, 0.8333, 0.1826], ["N", 0.5, 0.0, 0.1826], ["N", 0.6667, 0.3333, 0.1826], ["N", 0.8333, 0.6667, 0.1826], ["N", 0.8333, 0.1667, 0.1826], ["Ga", 0.0, 0.5, 0.225], ["Ga", 0.1667, 0.8333, 0.225], ["Ga", 0.0, 0.0, 0.225], ["Ga", 0.1667, 0.3333, 0.225], ["Ga", 0.3333, 0.6667, 0.225], ["Ga", 0.3333, 0.1667, 0.225], ["Ga", 0.5, 0.5, 0.225], ["Ga", 0.6667, 0.8333, 0.225], ["Ga", 0.5, 0.0, 0.225], ["Ga", 0.6667, 0.3333, 0.225], ["Ga", 0.8333, 0.6667, 0.225], ["Ga", 0.8333, 0.1667, 0.225], ["N", 0.1667, 0.6667, 0.2388], ["N", 0.3333, 1.0, 0.2388], ["N", 0.1667, 0.1667, 0.2388], ["N", 0.3333, 0.5, 0.2388], ["N", 0.5, 0.8333, 0.2388], ["N", 0.5, 0.3333, 0.2388], ["N", 0.6667, 0.6667, 0.2388], ["N", 0.8333, 1.0, 0.2388], ["N", 0.6667, 0.1667, 0.2388], ["N", 0.8333, 0.5, 0.2388], ["N", 0.0, 0.8333, 0.2388], ["N", 1.0, 0.3333, 0.2388], ["H", 0.3333, 1.0, 0.2609], ["H", 0.1667, 0.1667, 0.2609], ["H", 0.3333, 0.5, 0.2609], ["H", 0.5, 0.8333, 0.2609], ["H", 0.6667, 0.6667, 0.2609], ["H", 0.6667, 0.1667, 0.2609], ["H", 0.8333, 0.5, 0.2609], ["H", 0.0, 0.8333, 0.2609], ["H", 1.0, 0.3333, 0.2609], ["Al", 0.399, 0.3547, 0.9495], ["N", 0.7079, 0.5011, 0.9089], ["O", 0.3462, 0.7459, 0.7999], ["O", 0.3516, 0.976, 0.8081], ["Sc", 0.1273, 0.5692, 0.7788], ["Al", 0.0024, 0.2953, 0.6701], ["O", 0.9053, 0.1067, 0.8096], ["N", 0.0501, 0.6352, 0.8945], ["Al", 0.8955, 0.318, 0.7309], ["O", 0.8534, 0.3325, 0.9093], ["Al", 0.5789, 0.2441, 0.7213], ["O", 0.2495, 0.3656, 0.9586], ["Al", 0.1559, 0.5665, 0.8773], ["O", 0.4383, 0.88, 0.7449], ["O", 0.672, 0.4256, 0.8034], ["O", 0.5448, 0.7189, 0.7681], ["Sc", 0.9613, 0.0252, 0.7274], ["O", 0.1395, 0.8139, 0.9586], ["O", 0.9794, 0.991, 0.6458], ["N", 0.0084, 0.0041, 0.9594], ["Al", 0.8174, 0.694, 0.7141], ["Al", 0.1577, 0.0827, 0.8982], ["Al", 0.8295, 0.4035, 0.7972], ["Al", 0.5179, 0.886, 0.9487], ["Sc", 0.1757, 0.1696, 0.6803], ["O", 0.4513, 0.7754, 0.6986], ["Sc", 0.0456, 0.2246, 0.8406], ["N", 0.0393, 0.8945, 0.9045], ["O", 0.2148, 0.4642, 0.7995], ["O", 0.9528, 0.824, 0.7366], ["O", 0.0068, 0.4941, 0.9606], ["O", 0.5539, 0.4901, 0.9634], ["O", 0.4898, 0.0713, 0.7037], ["N", 0.6931, 0.8427, 0.8534], ["O", 0.3531, 0.6505, 0.6466], ["Al", 0.8308, 0.0008, 0.6695], ["O", 0.7252, 0.3689, 0.9599], ["O", 0.6008, 0.5308, 0.8572], ["Al", 0.5595, 0.5198, 0.8956], ["O", 0.6956, 0.0049, 0.694], ["Al", 0.0874, 0.8301, 0.7556], ["O", 0.9602, 0.5705, 0.8083], ["N", 0.4742, 0.9663, 0.6496], ["N", 0.9227, 0.7338, 0.8559], ["N", 0.6904, 0.5869, 0.7455], ["Sc", 0.9094, 0.9127, 0.8718], ["Al", 0.636, 0.6792, 0.8335], ["N", 0.3578, 0.7157, 0.9565], ["N", 0.7691, 0.3966, 0.863], ["Sc", 0.4312, 0.0675, 0.872], ["Sc", 0.3057, 0.2115, 0.7569], ["Al", 0.2128, 0.9958, 0.7973], ["O", 0.5187, 0.9766, 0.8471], ["O", 0.3509, 0.1827, 0.6517], ["N", 0.8701, 0.1824, 0.958], ["O", 0.2506, 0.1702, 0.802], ["O", 0.6484, 0.8215, 0.6482], ["Al", 0.4845, 0.8128, 0.6615], ["O", 0.564, 0.1701, 0.9085], ["Sc", 0.6618, 0.1475, 0.669], ["Sc", 0.307, 0.9578, 0.676], ["N", 0.5023, 0.4981, 0.6473], ["Al", 0.3493, 0.8363, 0.8332], ["N", 0.8391, 0.1648, 0.6493], ["N", 0.1781, 0.2201, 0.7265], ["O", 0.0465, 0.3878, 0.7059], ["Al", 0.9771, 0.846, 0.6662], ["O", 0.4325, 0.4335, 0.7604], ["Al", 0.4074, 0.6655, 0.9214], ["Al", 0.6414, 0.849, 0.8914], ["Al", 0.5986, 0.4328, 0.769], ["O", 0.4729, 0.587, 0.8151], ["O", 0.0536, 0.8379, 0.7952], ["Al", 0.7168, 0.7385, 0.7688], ["O", 0.9213, 0.4112, 0.7645], ["N", 0.7586, 0.308, 0.7061], ["O", 0.2547, 0.8798, 0.8603], ["Al", 0.5233, 0.5059, 0.7186], ["Al", 0.9219, 0.7061, 0.8169], ["N", 0.5746, 0.6747, 0.9123], ["Al", 0.2048, 0.4024, 0.723], ["Al", 0.0692, 0.6596, 0.6735], ["N", 0.1726, 0.3401, 0.6521], ["O", 0.3602, 0.4766, 0.6997], ["O", 0.2699, 0.3649, 0.848], ["O", 0.4996, 0.8603, 0.9101], ["Al", 0.6242, 0.3915, 0.8418], ["O", 0.1153, 0.8032, 0.6474], ["N", 0.9076, 0.6323, 0.6894], ["O", 0.8574, 0.8693, 0.6915], ["Sc", 0.1487, 0.6494, 0.9373], ["Al", 0.0135, 0.8569, 0.9437], ["Al", 0.49, 0.8398, 0.7772], ["O", 0.1393, 0.9759, 0.6872], ["O", 0.22, 0.7574, 0.6941], ["Al", 0.3409, 0.4939, 0.6617], ["Al", 0.66, 0.6663, 0.6585], ["Al", 0.5435, 0.9428, 0.714], ["O", 0.8799, 0.1621, 0.7454], ["O", 0.6524, 0.8562, 0.9629], ["Al", 0.0926, 0.8057, 0.8781], ["N", 0.8309, 0.7066, 0.9568], ["O", 0.0944, 0.1965, 0.9131], ["Al", 0.8812, 0.3199, 0.8709], ["Al", 0.2905, 0.7197, 0.7268], ["O", 0.3868, 0.1991, 0.9611], ["O", 0.823, 0.7112, 0.6434], ["N", 0.1189, 0.0922, 0.8586], ["O", 0.9886, 0.489, 0.654], ["Al", 0.3094, 0.5249, 0.832], ["N", 0.2623, 0.5576, 0.7465], ["Sc", 0.5388, 0.1515, 0.8008], ["O", 0.0514, 0.41, 0.8578], ["N", 0.2325, 0.5356, 0.9097], ["O", 0.3135, 0.0829, 0.9076], ["Al", 0.7192, 0.5228, 0.9477], ["O", 0.5079, 0.3425, 0.7023], ["N", 0.6666, 0.3388, 0.6513], ["O", 0.8136, 0.9182, 0.761], ["N", 0.4622, 0.2255, 0.8438], ["O", 0.3911, 0.3834, 0.9119], ["O", 0.9787, 0.135, 0.6894], ["N", 0.5304, 0.2461, 0.7594], ["O", 0.6345, 0.9956, 0.7894], ["Al", 0.4332, 0.1089, 0.9358], ["Al", 0.8645, 0.5785, 0.8803], ["O", 0.6468, 0.6324, 0.6951], ["Al", 0.5091, 0.3428, 0.6625], ["O", 0.7615, 0.7063, 0.805], ["Al", 0.7327, 0.7913, 0.9381], ["Al", 0.814, 0.0632, 0.7767], ["Al", 0.2168, 0.3715, 0.9196], ["Sc", 0.7164, 0.0307, 0.8342], ["Al", 0.9337, 0.0847, 0.9363], ["Al", 0.8656, 0.3334, 0.9471], ["Al", 0.8152, 0.4477, 0.6771], ["Al", 0.3814, 0.5534, 0.7767], ["O", 0.7414, 0.2365, 0.8126], ["O", 0.4935, 0.0228, 0.9601], ["O", 0.1514, 0.7186, 0.7502], ["N", 0.8094, 0.9388, 0.9113], ["O", 0.2948, 0.6579, 0.8519], ["O", 0.8567, 0.154, 0.8636], ["Al", 0.2918, 0.2197, 0.8397], ["O", 0.2206, 0.0048, 0.7584], ["Al", 0.6966, 0.3349, 0.9004]]}, "structure_after_r2scan": {"lattice_angstrom": [[9.567, 5.524, 0.0], [-9.567, 5.524, 0.0], [0.0, 0.0, 46.177]], "sites_fractional": [["Ga", 0.9944, 0.4946, 0.6101], ["Ga", 0.1571, 0.827, 0.607], ["Ga", 0.9936, 0.9969, 0.6064], ["Ga", 0.1604, 0.3278, 0.6104], ["Ga", 0.3298, 0.6588, 0.6057], ["Ga", 0.3301, 0.1646, 0.6091], ["Ga", 0.4943, 0.4935, 0.606], ["Ga", 0.6624, 0.8311, 0.6051], ["Ga", 0.4919, 0.9936, 0.6089], ["Ga", 0.6657, 0.3324, 0.6097], ["Ga", 0.8294, 0.6681, 0.605], ["Ga", 0.8296, 0.1646, 0.6089], ["N", 0.1617, 0.661, 0.5951], ["N", 0.3254, 0.996, 0.5948], ["N", 0.1642, 0.1644, 0.5947], ["N", 0.3261, 0.4916, 0.593], ["N", 0.4945, 0.8288, 0.593], ["N", 0.4971, 0.3272, 0.5938], ["N", 0.6595, 0.6632, 0.5922], ["N", 0.8277, 0.9978, 0.593], ["N", 0.6607, 0.1631, 0.5946], ["N", 0.8325, 0.4997, 0.5947], ["N", 0.997, 0.8325, 0.5921], ["N", 0.997, 0.3326, 0.5947], ["Ga", 0.1653, 0.6653, 0.5518], ["Ga", 0.3327, 0.0003, 0.552], ["Ga", 0.1673, 0.1674, 0.5521], ["Ga", 0.3319, 0.4981, 0.5512], ["Ga", 0.4995, 0.8335, 0.551], ["Ga", 0.5, 0.3319, 0.5517], ["Ga", 0.6655, 0.6662, 0.5505], ["Ga", 0.8328, 0.0005, 0.5511], ["Ga", 0.666, 0.1663, 0.5524], ["Ga", 0.8334, 0.4991, 0.5519], ["Ga", 0.0001, 0.8339, 0.5506], ["Ga", 0.0002, 0.3335, 0.5523], ["N", 0.0, 0.5, 0.5375], ["N", 0.1667, 0.8333, 0.5375], ["N", 0.0, 0.0, 0.5375], ["N", 0.1667, 0.3333, 0.5375], ["N", 0.3333, 0.6667, 0.5375], ["N", 0.3333, 0.1667, 0.5375], ["N", 0.5, 0.5, 0.5375], ["N", 0.6667, 0.8333, 0.5375], ["N", 0.5, 0.0, 0.5375], ["N", 0.6667, 0.3333, 0.5375], ["N", 0.8333, 0.6667, 0.5375], ["N", 0.8333, 0.1667, 0.5375], ["Ga", 0.0, 0.5, 0.4951], ["Ga", 0.1667, 0.8333, 0.4951], ["Ga", 0.0, 0.0, 0.4951], ["Ga", 0.1667, 0.3333, 0.4951], ["Ga", 0.3333, 0.6667, 0.4951], ["Ga", 0.3333, 0.1667, 0.4951], ["Ga", 0.5, 0.5, 0.4951], ["Ga", 0.6667, 0.8333, 0.4951], ["Ga", 0.5, 0.0, 0.4951], ["Ga", 0.6667, 0.3333, 0.4951], ["Ga", 0.8333, 0.6667, 0.4951], ["Ga", 0.8333, 0.1667, 0.4951], ["N", 0.1667, 0.6667, 0.4813], ["N", 0.3333, 1.0, 0.4813], ["N", 0.1667, 0.1667, 0.4813], ["N", 0.3333, 0.5, 0.4813], ["N", 0.5, 0.8333, 0.4813], ["N", 0.5, 0.3333, 0.4813], ["N", 0.6667, 0.6667, 0.4813], ["N", 0.8333, 1.0, 0.4813], ["N", 0.6667, 0.1667, 0.4813], ["N", 0.8333, 0.5, 0.4813], ["N", 0.0, 0.8333, 0.4813], ["N", 1.0, 0.3333, 0.4813], ["Ga", 0.1667, 0.6667, 0.4389], ["Ga", 0.3333, 1.0, 0.4389], ["Ga", 0.1667, 0.1667, 0.4389], ["Ga", 0.3333, 0.5, 0.4389], ["Ga", 0.5, 0.8333, 0.4389], ["Ga", 0.5, 0.3333, 0.4389], ["Ga", 0.6667, 0.6667, 0.4389], ["Ga", 0.8333, 1.0, 0.4389], ["Ga", 0.6667, 0.1667, 0.4389], ["Ga", 0.8333, 0.5, 0.4389], ["Ga", 0.0, 0.8333, 0.4389], ["Ga", 1.0, 0.3333, 0.4389], ["N", 0.0, 0.5, 0.425], ["N", 0.1667, 0.8333, 0.425], ["N", 0.0, 0.0, 0.425], ["N", 0.1667, 0.3333, 0.425], ["N", 0.3333, 0.6667, 0.425], ["N", 0.3333, 0.1667, 0.425], ["N", 0.5, 0.5, 0.425], ["N", 0.6667, 0.8333, 0.425], ["N", 0.5, 0.0, 0.425], ["N", 0.6667, 0.3333, 0.425], ["N", 0.8333, 0.6667, 0.425], ["N", 0.8333, 0.1667, 0.425], ["Ga", 0.0, 0.5, 0.3826], ["Ga", 0.1667, 0.8333, 0.3826], ["Ga", 0.0, 0.0, 0.3826], ["Ga", 0.1667, 0.3333, 0.3826], ["Ga", 0.3333, 0.6667, 0.3826], ["Ga", 0.3333, 0.1667, 0.3826], ["Ga", 0.5, 0.5, 0.3826], ["Ga", 0.6667, 0.8333, 0.3826], ["Ga", 0.5, 0.0, 0.3826], ["Ga", 0.6667, 0.3333, 0.3826], ["Ga", 0.8333, 0.6667, 0.3826], ["Ga", 0.8333, 0.1667, 0.3826], ["N", 0.1667, 0.6667, 0.3688], ["N", 0.3333, 1.0, 0.3688], ["N", 0.1667, 0.1667, 0.3688], ["N", 0.3333, 0.5, 0.3688], ["N", 0.5, 0.8333, 0.3688], ["N", 0.5, 0.3333, 0.3688], ["N", 0.6667, 0.6667, 0.3688], ["N", 0.8333, 1.0, 0.3688], ["N", 0.6667, 0.1667, 0.3688], ["N", 0.8333, 0.5, 0.3688], ["N", 0.0, 0.8333, 0.3688], ["N", 1.0, 0.3333, 0.3688], ["H", 0.3333, 1.0, 0.3467], ["H", 0.1667, 0.1667, 0.3467], ["H", 0.3333, 0.5, 0.3467], ["H", 0.5, 0.8333, 0.3467], ["H", 0.6667, 0.6667, 0.3467], ["H", 0.6667, 0.1667, 0.3467], ["H", 0.8333, 0.5, 0.3467], ["H", 0.0, 0.8333, 0.3467], ["H", 1.0, 0.3333, 0.3467], ["Ga", 0.0042, 0.5014, 0.0011], ["Ga", 0.1646, 0.8303, 0.9988], ["Ga", 0.0046, 0.0038, 0.9983], ["Ga", 0.1765, 0.338, 0.9981], ["Ga", 0.3391, 0.6716, 0.9967], ["Ga", 0.3383, 0.1676, 0.0017], ["Ga", 0.5116, 0.5049, 0.0028], ["Ga", 0.6694, 0.8406, 0.0025], ["Ga", 0.5022, 0.008, 0.0016], ["Ga", 0.6763, 0.3369, 0.0009], ["Ga", 0.8393, 0.6816, 0.9984], ["Ga", 0.8437, 0.1636, 0.9976], ["N", 0.1719, 0.6683, 0.0131], ["N", 0.3314, 0.9985, 0.0135], ["N", 0.1741, 0.1728, 0.0134], ["N", 0.3419, 0.5063, 0.0127], ["N", 0.5003, 0.8394, 0.0141], ["N", 0.5073, 0.3338, 0.0149], ["N", 0.6719, 0.6739, 0.0147], ["N", 0.8384, 0.0017, 0.015], ["N", 0.6747, 0.1699, 0.0133], ["N", 0.839, 0.5095, 0.0133], ["N", 0.0054, 0.8374, 0.0143], ["N", 0.0092, 0.3362, 0.0134], ["Ga", 0.1679, 0.6673, 0.0556], ["Ga", 0.3321, 0.999, 0.0563], ["Ga", 0.1667, 0.1675, 0.0557], ["Ga", 0.3334, 0.501, 0.0555], ["Ga", 0.4992, 0.8334, 0.0562], ["Ga", 0.501, 0.333, 0.0569], ["Ga", 0.6684, 0.6682, 0.0567], ["Ga", 0.8348, 0.0011, 0.0563], ["Ga", 0.6687, 0.1672, 0.0559], ["Ga", 0.8345, 0.5024, 0.0559], ["Ga", 0.0005, 0.834, 0.0559], ["Ga", 0.0014, 0.3332, 0.0556], ["N", 0.0, 0.5, 0.0701], ["N", 0.1667, 0.8333, 0.0701], ["N", 0.0, 0.0, 0.0701], ["N", 0.1667, 0.3333, 0.0701], ["N", 0.3333, 0.6667, 0.0701], ["N", 0.3333, 0.1667, 0.0701], ["N", 0.5, 0.5, 0.0701], ["N", 0.6667, 0.8333, 0.0701], ["N", 0.5, 0.0, 0.0701], ["N", 0.6667, 0.3333, 0.0701], ["N", 0.8333, 0.6667, 0.0701], ["N", 0.8333, 0.1667, 0.0701], ["Ga", 0.0, 0.5, 0.1125], ["Ga", 0.1667, 0.8333, 0.1125], ["Ga", 0.0, 0.0, 0.1125], ["Ga", 0.1667, 0.3333, 0.1125], ["Ga", 0.3333, 0.6667, 0.1125], ["Ga", 0.3333, 0.1667, 0.1125], ["Ga", 0.5, 0.5, 0.1125], ["Ga", 0.6667, 0.8333, 0.1125], ["Ga", 0.5, 0.0, 0.1125], ["Ga", 0.6667, 0.3333, 0.1125], ["Ga", 0.8333, 0.6667, 0.1125], ["Ga", 0.8333, 0.1667, 0.1125], ["N", 0.1667, 0.6667, 0.1264], ["N", 0.3333, 1.0, 0.1264], ["N", 0.1667, 0.1667, 0.1264], ["N", 0.3333, 0.5, 0.1264], ["N", 0.5, 0.8333, 0.1264], ["N", 0.5, 0.3333, 0.1264], ["N", 0.6667, 0.6667, 0.1264], ["N", 0.8333, 1.0, 0.1264], ["N", 0.6667, 0.1667, 0.1264], ["N", 0.8333, 0.5, 0.1264], ["N", 0.0, 0.8333, 0.1264], ["N", 1.0, 0.3333, 0.1264], ["Ga", 0.1667, 0.6667, 0.1687], ["Ga", 0.3333, 1.0, 0.1687], ["Ga", 0.1667, 0.1667, 0.1687], ["Ga", 0.3333, 0.5, 0.1687], ["Ga", 0.5, 0.8333, 0.1687], ["Ga", 0.5, 0.3333, 0.1687], ["Ga", 0.6667, 0.6667, 0.1687], ["Ga", 0.8333, 1.0, 0.1687], ["Ga", 0.6667, 0.1667, 0.1687], ["Ga", 0.8333, 0.5, 0.1687], ["Ga", 0.0, 0.8333, 0.1687], ["Ga", 1.0, 0.3333, 0.1687], ["N", 0.0, 0.5, 0.1826], ["N", 0.1667, 0.8333, 0.1826], ["N", 0.0, 0.0, 0.1826], ["N", 0.1667, 0.3333, 0.1826], ["N", 0.3333, 0.6667, 0.1826], ["N", 0.3333, 0.1667, 0.1826], ["N", 0.5, 0.5, 0.1826], ["N", 0.6667, 0.8333, 0.1826], ["N", 0.5, 0.0, 0.1826], ["N", 0.6667, 0.3333, 0.1826], ["N", 0.8333, 0.6667, 0.1826], ["N", 0.8333, 0.1667, 0.1826], ["Ga", 0.0, 0.5, 0.225], ["Ga", 0.1667, 0.8333, 0.225], ["Ga", 0.0, 0.0, 0.225], ["Ga", 0.1667, 0.3333, 0.225], ["Ga", 0.3333, 0.6667, 0.225], ["Ga", 0.3333, 0.1667, 0.225], ["Ga", 0.5, 0.5, 0.225], ["Ga", 0.6667, 0.8333, 0.225], ["Ga", 0.5, 0.0, 0.225], ["Ga", 0.6667, 0.3333, 0.225], ["Ga", 0.8333, 0.6667, 0.225], ["Ga", 0.8333, 0.1667, 0.225], ["N", 0.1667, 0.6667, 0.2388], ["N", 0.3333, 1.0, 0.2388], ["N", 0.1667, 0.1667, 0.2388], ["N", 0.3333, 0.5, 0.2388], ["N", 0.5, 0.8333, 0.2388], ["N", 0.5, 0.3333, 0.2388], ["N", 0.6667, 0.6667, 0.2388], ["N", 0.8333, 1.0, 0.2388], ["N", 0.6667, 0.1667, 0.2388], ["N", 0.8333, 0.5, 0.2388], ["N", 0.0, 0.8333, 0.2388], ["N", 1.0, 0.3333, 0.2388], ["H", 0.3333, 1.0, 0.2609], ["H", 0.1667, 0.1667, 0.2609], ["H", 0.3333, 0.5, 0.2609], ["H", 0.5, 0.8333, 0.2609], ["H", 0.6667, 0.6667, 0.2609], ["H", 0.6667, 0.1667, 0.2609], ["H", 0.8333, 0.5, 0.2609], ["H", 0.0, 0.8333, 0.2609], ["H", 1.0, 0.3333, 0.2609], ["Al", 0.3932, 0.3451, 0.949], ["N", 0.6995, 0.4879, 0.9084], ["O", 0.3354, 0.7335, 0.799], ["O", 0.3477, 0.9648, 0.807], ["Sc", 0.121, 0.5624, 0.7784], ["Al", 0.9991, 0.2878, 0.6702], ["O", 0.8953, 0.0922, 0.8092], ["N", 0.0421, 0.6216, 0.8939], ["Al", 0.89, 0.3125, 0.7305], ["O", 0.8454, 0.3208, 0.9088], ["Al", 0.575, 0.2398, 0.7209], ["O", 0.2436, 0.3552, 0.9585], ["Al", 0.1476, 0.5527, 0.8766], ["O", 0.4319, 0.8725, 0.7444], ["O", 0.6645, 0.4157, 0.8033], ["O", 0.5365, 0.7096, 0.768], ["Sc", 0.9541, 0.0188, 0.7274], ["O", 0.1318, 0.8027, 0.9585], ["O", 0.9742, 0.985, 0.6457], ["N", 0.003, 0.9941, 0.9591], ["Al", 0.8112, 0.6883, 0.7142], ["Al", 0.149, 0.0694, 0.8976], ["Al", 0.8232, 0.3955, 0.7965], ["Al", 0.5087, 0.873, 0.9481], ["Sc", 0.1739, 0.1669, 0.6807], ["O", 0.449, 0.7709, 0.6982], ["Sc", 0.0358, 0.2104, 0.8403], ["N", 0.031, 0.8811, 0.904], ["O", 0.2058, 0.4528, 0.7983], ["O", 0.9457, 0.8187, 0.7366], ["O", 0.0013, 0.4848, 0.9603], ["O", 0.5478, 0.4804, 0.9632], ["O", 0.4876, 0.067, 0.7035], ["N", 0.6838, 0.8282, 0.8533], ["O", 0.3509, 0.6471, 0.6463], ["Al", 0.827, 0.9954, 0.6694], ["O", 0.7212, 0.3603, 0.9599], ["O", 0.5917, 0.5178, 0.8567], ["Al", 0.5514, 0.5071, 0.895], ["O", 0.6921, 0.0012, 0.6936], ["Al", 0.0806, 0.8216, 0.7548], ["O", 0.9535, 0.562, 0.8077], ["N", 0.471, 0.9633, 0.6492], ["N", 0.9138, 0.7198, 0.8554], ["N", 0.6855, 0.579, 0.7453], ["Sc", 0.9001, 0.898, 0.8715], ["Al", 0.6263, 0.6654, 0.833], ["N", 0.3492, 0.703, 0.9561], ["N", 0.7592, 0.3818, 0.8625], ["Sc", 0.4222, 0.0531, 0.8714], ["Sc", 0.3007, 0.2024, 0.7565], ["Al", 0.209, 0.9848, 0.7964], ["O", 0.5095, 0.9618, 0.8468], ["O", 0.3482, 0.1793, 0.6514], ["N", 0.8655, 0.1731, 0.9578], ["O", 0.2452, 0.1583, 0.8013], ["O", 0.6455, 0.8187, 0.648], ["Al", 0.4813, 0.8096, 0.6613], ["O", 0.5552, 0.1567, 0.9079], ["Sc", 0.6593, 0.1446, 0.6689], ["Sc", 0.3036, 0.955, 0.6758], ["N", 0.4986, 0.4946, 0.6472], ["Al", 0.3403, 0.8227, 0.8325], ["N", 0.8365, 0.1608, 0.6493], ["N", 0.1717, 0.2133, 0.7266], ["O", 0.041, 0.3803, 0.7055], ["Al", 0.9714, 0.8398, 0.6666], ["O", 0.4266, 0.4252, 0.7593], ["Al", 0.3988, 0.6516, 0.921], ["Al", 0.6318, 0.8354, 0.8911], ["Al", 0.5929, 0.4252, 0.7688], ["O", 0.4634, 0.5737, 0.8145], ["O", 0.0481, 0.8288, 0.7944], ["Al", 0.7088, 0.7302, 0.7685], ["O", 0.9149, 0.4056, 0.7637], ["N", 0.7548, 0.306, 0.7054], ["O", 0.2447, 0.8665, 0.8592], ["Al", 0.5165, 0.4982, 0.7189], ["Al", 0.9149, 0.6973, 0.8162], ["N", 0.5664, 0.6618, 0.9119], ["Al", 0.1991, 0.3964, 0.723], ["Al", 0.0669, 0.6583, 0.6729], ["N", 0.1689, 0.336, 0.6519], ["O", 0.3537, 0.4682, 0.6995], ["O", 0.2591, 0.35, 0.8468], ["O", 0.4888, 0.8452, 0.9096], ["Al", 0.6146, 0.3783, 0.8414], ["O", 0.1138, 0.8026, 0.6471], ["N", 0.9061, 0.6329, 0.6889], ["O", 0.8506, 0.8632, 0.6913], ["Sc", 0.1406, 0.6394, 0.9363], ["Al", 0.0065, 0.8465, 0.9431], ["Al", 0.4802, 0.8293, 0.7767], ["O", 0.1353, 0.9721, 0.687], ["O", 0.218, 0.7541, 0.6935], ["Al", 0.3371, 0.49, 0.6617], ["Al", 0.6565, 0.6631, 0.6589], ["Al", 0.54, 0.9373, 0.7139], ["O", 0.8707, 0.1547, 0.7449], ["O", 0.6437, 0.8439, 0.9626], ["Al", 0.0836, 0.7918, 0.8774], ["N", 0.8239, 0.6963, 0.9563], ["O", 0.086, 0.1831, 0.9126], ["Al", 0.8723, 0.3065, 0.8704], ["Al", 0.285, 0.7134, 0.7263], ["O", 0.3835, 0.1905, 0.9608], ["O", 0.818, 0.7078, 0.6431], ["N", 0.11, 0.0782, 0.858], ["O", 0.9859, 0.49, 0.6533], ["Al", 0.299, 0.5104, 0.8311], ["N", 0.2577, 0.5521, 0.746], ["Sc", 0.5338, 0.1408, 0.7996], ["O", 0.0425, 0.3962, 0.8574], ["N", 0.2242, 0.5225, 0.9092], ["O", 0.304, 0.0681, 0.9075], ["Al", 0.7124, 0.5119, 0.9472], ["O", 0.502, 0.3358, 0.702], ["N", 0.6646, 0.3373, 0.6511], ["O", 0.802, 0.9097, 0.7602], ["N", 0.4533, 0.2119, 0.8437], ["O", 0.3828, 0.3712, 0.9115], ["O", 0.9755, 0.1287, 0.6892], ["N", 0.5265, 0.2391, 0.7589], ["O", 0.6245, 0.985, 0.7891], ["Al", 0.4252, 0.097, 0.9353], ["Al", 0.8561, 0.5641, 0.8795], ["O", 0.6408, 0.6252, 0.6952], ["Al", 0.506, 0.3393, 0.6624], ["O", 0.7543, 0.6976, 0.8046], ["Al", 0.723, 0.7781, 0.9376], ["Al", 0.8045, 0.055, 0.7763], ["Al", 0.2078, 0.3579, 0.9193], ["Sc", 0.7065, 0.0151, 0.8339], ["Al", 0.9255, 0.0721, 0.9359], ["Al", 0.8601, 0.3236, 0.9466], ["Al", 0.8132, 0.4472, 0.6768], ["Al", 0.3738, 0.5437, 0.7762], ["O", 0.7361, 0.227, 0.8109], ["O", 0.4858, 0.0109, 0.9597], ["O", 0.1442, 0.71, 0.7492], ["N", 0.7996, 0.9258, 0.9112], ["O", 0.2852, 0.6439, 0.851], ["O", 0.8462, 0.1402, 0.8629], ["Al", 0.2828, 0.2055, 0.8391], ["O", 0.2159, 0.9953, 0.7575], ["Al", 0.6876, 0.3212, 0.8999]]}, "definitions": "The barrier for holes is the channel's valence edge less the insulator's, and that for electrons is the insulator's conduction edge less the channel's. By our own rule, the glass's valence edge passes over one filled level for every 20 anions, which in oxides usually puts it 0.2 to 0.7 eV under the highest, and with nitrogen can put it further. Its conduction edge passes over up to as many empty levels that are spread over fewer than ten atoms.", "run_times": ["r²SCAN and HSE06 on the channel's crystal (4 atoms): 11 s on 16 vCPUs (Intel Xeon).", "melt, quench and vibrations of the glass with PET-MAD, 6 runs (127 atoms): 2,726 to 3,466 s each on 4 vCPUs (AMD EPYC).", "r²SCAN relaxation of the glass in the DFT code, 6 runs (127 atoms): 170 to 368 s each on 16 vCPUs (Intel Xeon).", "levels of the glass in the DFT code, once with HSE06 and twice with dielectric-dependent PBE0, 6 runs (127 atoms): 301 to 495 s each on 16 vCPUs (Intel Xeon).", "melt and quench of the insulator on the channel with PET-MAD, 10 runs (314 atoms): 1,390 to 2,161 s each on 16 vCPUs (AMD EPYC).", "r²SCAN relaxation of the stack in the DFT code, 10 runs (404 atoms): 426 to 884 s each on 16 vCPUs (Intel Xeon)."]}